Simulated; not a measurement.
{"formula": "V11Pt", "space_group": "Immm", "property": "optical response and colour of a metal", "method": {"name": "r²SCAN", "program": "dft", "known_error": "In our tests on 21 metals, its reflectance near 633 nm missed the measured one by 4 percentage points in the median, but by 19 to 28 in copper, TiN and AuAl₂, and in an earlier test by 38 in VN."}, "notes": ["The spectrum is that of independent particles, without local fields or spin–orbit coupling. The free electrons' damping isn't calculated, but taken as 0.1 eV. The transitions between bands are smeared by 0.1 eV, and their lifetimes, which would smooth peaks and dips, are left out.", "A reflectance is a flat surface's at normal incidence, and the colour is that of its mirror reflection in daylight. They and ε are means over polarisations. The film is free-standing and has that mean ε, and the sunlight is AM1.5G. The sphere is far smaller than the wavelength, and a value for a range is a mean over photon energy. The dip is the lowest clear local minimum from 390 to 750 nm, and its place is only rough.", "The lowest plasmon is taken as the first energy at which ε₁ rises through zero with an ε₂ under 2, or under 5 if that zero is sharp. The strongest peak of energy loss can lie far higher. Over 8 eV ε₁ often grazes zero, so the plasmon can be many eV wide, and another zero could have counted. Its energy hasn't been tested against measurement."], "structure": {"cell": {"a": 4.27, "b": 5.982, "c": 12.497}, "sites": [["V", "2a", 0, 0, 0], ["V", "4h", 0, 0.2594, 0.5], ["V", "4i", 0, 0, 0.333], ["V", "4j", 0.5, 0, 0.1652], ["V", "8l", 0, 0.244, 0.171], ["Pt", "2d", 0.5, 0, 0.5]], "relaxed_in": "r²SCAN", "starting_structure": "a guess, made by putting other elements into another crystal's structure, and relaxing or resizing it with learned potentials"}, "values": {"unscreened_plasma_energy_of_free_electrons_eV": 5.16, "least_unscreened_plasma_energy_over_polarisations_eV": 4.71, "polarisation_of_plasmon_and_onset": "along b", "lowest_plasmon_eV": 10.56, "interband_onset_eV": null, "reflectance_percent": {"450 nm": 54, "550 nm": 55, "633 nm": 59, "650 nm": 60}, "permittivity_at_633_nm": {"ε1": -3.1, "ε2": 25}, "dip_in_reflectance": {"wavelength_nm": 430, "reflectance_percent": 53}, "interband_ε2": {"0.5 eV": 88, "0.75 eV": 48, "1 eV": 43, "1.25 eV": 35, "1.5 eV": 32, "2 eV": 24, "3 eV": 24, "5 eV": 7.9}, "plasmonic_quality_−ε1/ε2_at_633_nm": 0.13, "colour_CIELAB": {"L*": 80, "a*": 1, "b*": 2, "C*": 3}, "sunlight_absorbed_by_an_opaque_piece_percent": 36, "daylight_through_a_10_nm_film_percent": 18, "width_of_hyperbolic_range_eV": 0.0, "absorption_of_a_small_sphere_in_water_um2_per_um3": {"400 to 700 nm": 11, "700 to 1350 nm": 4.0}, "mean_interband_ε2_from_800_to_2500_nm": 45}, "ground_state": {"method": "r²SCAN", "program": "dft", "energy_above_hull_meV_per_atom": 0, "magnetic_order": "none"}, "notes_on_the_results": {"notes": ["The free electrons' plasma energy is 5.16 eV (4.8 along a, 5.9 along b and 4.7 along c). The plasmon is given for light polarised along b, where the crystal conducts best. That polarisation's ε₁ first rises through zero at 2.18 eV, but with an ε₂ of 23 that is too damped to count as a plasmon. The lowest zero that is sharp, or has little loss, is the plasmon at 10.56 eV.", "Up to 8 eV, the mean ε₂ of the transitions between bands has local peaks of 29 at 3.5 eV and 5.5 at 7.0 eV. For light polarised along b, the ε₂ of the transitions between bands is already over 1 at 0.3 eV, the lowest energy that is looked at, so no onset is given. A clear window, in which it stays under 1 just above the plasmon, is looked for only where the plasmon lies under 5 eV.", "At 633 nm, depending on the polarisation, it reflects 58% along a, 59% along b and 61% along c, a contrast of 3 points.", "The absorption of a small sphere of it in water has no strong, clear peak between 0.5 and 5 eV, but rises to 45 μm² per μm³ by 5 eV. The sphere's plasmon needs ε₁ near −3.5 and a small ε₂.", "From 2.31 eV to 2.47 eV, ε₁ is negative for one polarisation and positive for another, and that is the widest of several such stretches. But to count as hyperbolic it has to be larger in size than ε₂ in both, and no such range is 0.05 eV wide. Within that stretch it comes nearest at 2.40 eV, where ε is 2.1 + 23i along a, 1.4 + 23i along b and −0.47 + 24i along c."]}, "run_times": {"this_property": ["r²SCAN single point with independent-particle optics (12 atoms, 432 k-points, 111 empty bands): 35 min on 4 vCPUs (AMD EPYC)."]}}